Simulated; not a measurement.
{"formula": "CaHfO3", "space_group": "Cmcm", "property": "refractive index and optical absorption", "method": {"name": "r²SCAN by independent particles, moved to HSE06's gap, without excitons, local fields, phonons or spin–orbit coupling", "program": "dft", "known_error": "In our tests on 54 crystals with direct gaps over 1.2 eV, it missed the refractive index measured below the gap by 3% on average, while Abbe numbers were about a quarter too high, and absorption near the edge was often only half the measured."}, "notes": ["The remaining notes are on the crystal's structure and ground state.", "The gap in r²SCAN is typically 20 to 30% too narrow, by our tests."], "caution": "The crystal's structure or ground state is in some doubt; see the notes after the results.", "structure": {"cell": {"a": 7.967, "b": 8.032, "c": 8.041}, "sites": [["Ca", "4c", 0, 0.0071, 0.25], ["Ca", "4c", 0, 0.4819, 0.25], ["Hf", "8d", 0.25, 0.25, 0], ["O", "8e", 0.1864, 0, 0], ["O", "8f", 0, 0.3088, 0.5521], ["O", "8g", 0.1904, 0.2582, 0.25]], "relaxed_in": "r²SCAN", "starting_structure": "a calculated one from the Alexandria database"}, "values": {"refractive_index_at_long_wavelengths": 1.95, "electronic_permittivity": 3.82, "refractive_index_at_589_nm": 1.99, "refractive_index_at_589_nm_by_polarisation": {"along a": 1.98, "along b": 1.99, "along c": 1.98}, "birefringence_at_long_wavelengths": 0.014, "birefringence_at_589_nm": 0.016, "abbe_number": 44, "onset_of_direct_absorption_at_1_per_μm_eV": 6.04, "onset_above_band_gap_eV": 0.38, "onset_of_direct_absorption_at_10_per_μm_eV": 6.46, "direct_absorption_at_589_nm_per_μm": 0, "efficiency_of_an_ideal_solar_cell_0.5_μm_thick_by_direct_absorption_percent": 0.0}, "ground_state": {"method": "r²SCAN", "program": "dft", "energy_above_hull_meV_per_atom": 32, "magnetic_order": "none"}, "notes_on_the_results": {"notes": ["Every transition is moved up by 1.09 eV, which makes the least direct gap 5.66 eV, as in HSE06. That is also its band gap.", "The transition across r²SCAN's least direct gap, at Γ, is weak: its Kane energy 2|p|²/m is 0.02 eV, as a mean over polarisations (0.00 along a, 0.05 along b and 0.00 along c). That is summed over the 2 transitions within about 0.03 eV of the lowest. The first transition at that point whose mean Kane energy is 1 eV or more lies 0.34 eV higher.", "Direct absorption that is under 1 per μm, but can still matter in a thick piece, begins at the least direct gap of 5.66 eV.", "Some polarisation reaches 1 per μm at 6.02 eV, and at 6.11 eV all of them do, a spread of 0.09 eV. By axis, it is first reached at 6.03 eV along a, 6.11 eV along b and 6.02 eV along c.", "Up to 13 eV, the mean ε₂, smoothed by 0.1 eV, has a peak of 6.9 at 8.5 eV.", "The onsets share the error of HSE06's gap. In our tests on crystals other than halides to which it gave 4 to 6 eV, HSE06 missed 14 measured band gaps by 0.4 eV on average, nearly always too narrow, and 28 edges of absorption by as much, either way.", "The remaining notes are on the crystal's structure and ground state.", "The crystal lies 32 meV per atom above another structure of this formula, one from the Materials Project in space group Pnma."]}, "run_times": {"this_property": ["HSE06 single point (20 atoms, 32 k-points): 22 s on 16 vCPUs (AMD EPYC).", "r²SCAN single point with independent-particle optics (20 atoms, 72 k-points, 36-point k-mesh for the optics, 205 bands, k·p interpolation between the k-points): 2.1 min on 4 vCPUs (AMD EPYC).", "r²SCAN single point with independent-particle optics (20 atoms, 72 k-points, 1 k-point for the optics, 77 empty bands): 24 s on 4 vCPUs (AMD EPYC).", "Together these used 16 vCPU-minutes."]}}